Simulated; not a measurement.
{"formula": "La8P3Te4Se", "space_group": "R-3m", "property": "electric field gradients and quadrupole couplings", "method": {"name": "r²SCAN+rVV10", "program": "dft", "known_error": "In our tests on 74 crystals, 83 quadrupole couplings of various elements lay typically 10% from the measured ones, and within 25% four times in five, though small ones can be far off."}, "notes": ["The gradients are for atoms at rest. Vzz is the tensor's principal value of largest size. A coupling is the size of eQVzz/h, for the isotope's tabulated quadrupole moment Q (Stone, IAEA, INDC(NDS)-0833, 2021). A site's number counts its element's sites in the structure's order.", "Spin–orbit coupling is left out, which can move the gradients at and beside Te. In our tests it moved some heavy elements' by next to nothing, and Bi's in Bi₂Se₃ by over half."], "caution": "Some of these results are doubtful; see the notes after them.", "structure": {"cell": {"a": 8.736, "c": 22.228}, "sites": [["La", "6c", 0, 0, 0.2385], ["La", "18h", 0.1623, 0.8377, 0.0939], ["P", "9d", 0.5, 0, 0.5], ["Te", "3a", 0, 0, 0], ["Te", "9e", 0.5, 0, 0], ["Se", "3b", 0, 0, 0.5]], "relaxed_in": "r²SCAN+rVV10", "starting_structure": "a calculated one from the Alexandria database"}, "values": {"sites": {"La1": {"Vzz_1e21_V_per_m2": 0.03}, "La2": {"Vzz_1e21_V_per_m2": 3.3, "asymmetry": 0.15, "Vzz_axis": "along its bonds to Se and Te", "isotope": "139La", "quadrupole_coupling_size_MHz": 16.5, "highest_NQR_line_MHz": 3.52}, "P": {"Vzz_1e21_V_per_m2": -0.33, "asymmetry": 0.86}, "Te1": {"Vzz_1e21_V_per_m2": 1.32, "asymmetry": 0.0}, "Te2": {"Vzz_1e21_V_per_m2": 2.0, "asymmetry": 0.68}, "Se": {"Vzz_1e21_V_per_m2": 0.4, "asymmetry": 0.0}}}, "ground_state": {"method": "r²SCAN+rVV10", "program": "dft", "energy_above_hull_meV_per_atom": 0, "magnetic_order": "none"}, "notes_on_the_results": {"notes": ["At La1, a coarser mesh of k-points changes the gradient by 39%.", "At P, Te1, Te2 and Se, a coarser mesh of k-points may change the gradient by up to a quarter, or by 0.04 × 10²¹ V/m² where it is small.", "At La1 the asymmetry comes out as 0.00, with Vzz along c, and 139La's coupling and highest NQR line as 0.169 and 0.036 MHz. Only Vzz is given as a value, and it shows only that the gradient is near zero, since in a metal so small a one may be mostly the k-mesh's noise.", "Where the asymmetry is near 1, Vzz's sign and axis say little."]}, "run_times": {"this_property": ["r²SCAN+rVV10 single point with electric field gradients, 2 runs (16 atoms): 18 s (6×6×6 k-mesh) and 24 s (432 k-points) on 16 vCPUs (AMD EPYC)."]}}